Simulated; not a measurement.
{"formula": "LiMnVF6", "space_group": "P4_2nm", "property": "infrared spectrum", "method": {"name": "PBEsol+U (U = 3.9 eV on Mn and 2.4 eV on V), from the harmonic vibrations at Γ and the Born charges", "program": "dft", "known_error": "In our tests of r²SCAN on 200 measured infrared and Raman lines of 41 crystals, half of the frequencies were within 1.6% and nine in ten within 7%, soft ones worst, but no intensity was compared with a measurement; none of those tests was in PBEsol+U."}, "notes": ["By symmetry, the optical modes are 3B1 + 9B2, seen in Raman spectra alone; 8A1 + 14E, seen in both Raman and infrared spectra; and 3A2, seen in neither.", "The lines are at their harmonic, transverse frequencies. Stability away from Γ wasn't calculated. Only some are described one by one, mostly the strongest. Intensities are areas, averaged over directions and for a mole of the formula as it's written. A relative one has the largest as 100, and is null where symmetry forbids the line. Brackets give the direction of the field that is absorbed. Only the main shares of the kinetic energy are given. A line with no motion named may still stretch bonds.", "The remaining notes are on the crystal's structure and ground state.", "A real form can lie above another if it is made at high pressure or temperature. DFT can also misrank two forms, as r²SCAN puts rutile above anatase, and hcp Co above bcc.", "In our tests on five chlorides and bromides, the gap in r²SCAN with a U was up to 1.5 eV too narrow. We have tested no fluoride, whose gap may be several eV too narrow.", "r²SCAN+U can choose the wrong magnetic order, or give one to a crystal that really has none."], "structure": {"cell": {"a": 4.722, "c": 9.403}, "sites": [["Li", "2a", 0, 0, 0], ["Mn", "2a", 0, 0, 0.334], ["V", "2a", 0, 0, 0.6678], ["F", "4c", 0.1885, 0.1885, 0.8274], ["F", "4c", 0.1965, 0.1965, 0.5129], ["F", "4c", 0.2108, 0.2108, 0.165]], "relaxed_in": "r²SCAN+U (U = 1.7 eV on Mn and 1 eV on V)", "starting_structure": "a measured one from the Crystallography Open Database"}, "values": {"infrared_active_lines": 22, "strongest_line_cm-1": 458, "its_intensity_km_per_mol": 956, "total_intensity_km_per_mol": 2959, "highest_polar_longitudinal_frequency_cm-1": 604, "lines": [{"frequency_cm-1": 64, "symmetry": "B1", "relative_intensity": null, "raman_active": true, "kinetic_energy": "F 100%", "motion": "turns VF₆ groups"}, {"frequency_cm-1": 185, "symmetry": "E (⊥ c)", "relative_intensity": 23, "raman_active": true, "kinetic_energy": "F 80%", "motion": "bends VF₆ groups"}, {"frequency_cm-1": 200, "symmetry": "E (⊥ c)", "relative_intensity": 17, "raman_active": true, "kinetic_energy": "F 50%, Li 31%"}, {"frequency_cm-1": 230, "symmetry": "A1 (∥ c)", "relative_intensity": 17, "raman_active": true, "kinetic_energy": "Mn 53%, F 37%"}, {"frequency_cm-1": 290, "symmetry": "A1 (∥ c)", "relative_intensity": 20, "raman_active": true, "kinetic_energy": "F 65%, Li 31%", "motion": "bends VF₆ groups"}, {"frequency_cm-1": 340, "symmetry": "E (⊥ c)", "relative_intensity": 17, "raman_active": true, "kinetic_energy": "F 62%, Li 19%, Mn 16%", "motion": "stretches Mn–F"}, {"frequency_cm-1": 342, "symmetry": "A1 (∥ c)", "relative_intensity": 22, "raman_active": true, "kinetic_energy": "F 70%, Li 30%", "motion": "bends VF₆ groups"}, {"frequency_cm-1": 458, "symmetry": "E (⊥ c)", "relative_intensity": 100, "raman_active": true, "kinetic_energy": "F 57%, V 42%", "motion": "stretches V–F antisymmetrically"}, {"frequency_cm-1": 483, "symmetry": "A1 (∥ c)", "relative_intensity": 29, "raman_active": true, "kinetic_energy": "F 57%, V 41%", "motion": "stretches V–F antisymmetrically"}, {"frequency_cm-1": 592, "symmetry": "B2", "relative_intensity": null, "raman_active": true, "kinetic_energy": "F 55%, V 41%", "motion": "stretches V–F antisymmetrically"}], "all_absorbing_lines_cm-1": [79, 113, 142, 167, 185, 200, 225, 230, 248, 271, 290, 292, 314, 317, 340, 342, 376, 424, 458, 478, 483, 535], "their_relative_intensities": [0, 4, 3, 0, 23, 17, 0, 17, 0, 16, 20, 2, 6, 0, 17, 22, 3, 11, 100, 13, 29, 4]}, "ground_state": {"method": "r²SCAN+U", "program": "dft", "energy_above_hull_meV_per_atom": 8, "magnetic_order": "antiferromagnetic"}, "notes_on_the_results": {"notes": ["Perturbation theory here doesn't take r²SCAN+U with spin, so the crystal was relaxed again in PBEsol+U, with a U of 3.9 eV on Mn and 2.4 eV on V. These results are for that crystal, and the structure that is given is the one from which it began. The new cell is 0.6% larger, and its gap on the k-mesh is 1.85 eV.", "The Born charges, as means over directions and each element's atoms, are 1.17 for Li, 2.42 for Mn, 3.24 for V and −1.14 for F.", "The remaining notes are on the crystal's structure and ground state.", "The crystal lies 8 meV per atom above another structure of this formula, a measured one (COD 4030184) in space group P321."]}, "run_times": {"this_property": ["PBEsol+U single point, 5 runs (18 atoms, spin-polarised): from 17 s (32 k-points, light settings) to 95 s (192 k-points) on 4 vCPUs (Intel Xeon), summing to 3.5 min.", "PBEsol+U search for the lowest filling of the orbitals, 2 runs (18 atoms, 18 k-points, spin-polarised, light settings): 10 to 50 s each on 4 vCPUs.", "PBEsol+U relaxation (18 atoms, 75 k-points, spin-polarised, 4 steps): 38 s on 16 vCPUs (Intel Xeon).", "PBEsol+U single point with band energies, 2 runs (18 atoms, 192 k-points, spin-polarised): 41 s (bands at 32 k-points) and 52 s (bands at 68 k-points) on 16 vCPUs.", "PBEsol+U DFPT Γ-point phonons, permittivity and Born charges with their ground state (18 atoms, 64 k-points, 64-point k-mesh for the field's response in a reduced basis, spin-polarised): 29 min on 16 vCPUs (Intel Xeon).", "Together these used 8.7 vCPU-hours."]}}